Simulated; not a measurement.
{"formula": "SrCaAuGa", "space_group": "Amm2", "property": "orbital make-up of the electronic states", "method": {"name": "r²SCAN, with Löwdin's projections of the states", "program": "our DFT code", "known_error": "In our tests on 61 crystals, our DFT code and VASP agreed within 0.05 eV on a centre and 1 point on a share nine times in ten, but another choice of orbitals often changes a share by 10 to 60% of itself, and typically moves a centre by 0.1 eV, or by 0.3 for an early metal's d and 0.7 for a metal's p."}, "notes": ["Our DFT code projects the states on free atoms' orbitals, made orthogonal by Löwdin's method, and our own script averages over energy, so counts and shares are approximate.", "A shell's centre is the mean energy of the middle 80% of its filled states, over all its element's atoms, and its marks are the means around their 10% and 90% points. Its count includes its share of the bonds, so a formally empty shell has one too.", "Energies are from the Fermi level, and states are counted down to −12 eV, or −17 for Ga 4s and Ga 4p. A shell may have gaps between its marks, so its centre is a mean and needn't be a level. Weight in a distant band can pull a mark far out, and the centre too.", "Densities of states are of both spins, and are converged to about 5%, except beside narrow peaks and in dips. Those at the Fermi level are averaged over about 0.1 eV, so beside a steep edge they take in its tail.", "The rest of the states lies in shells that aren't named, such as most elements' outer s, or in no orbital, as between the atoms. Most metals' empty p shells aren't projected on, so their neighbours' counts and shares take in part of that weight.", "The empty d shells of Sr and Ca are projected on for the shares, and not for the counts.", "The d shells of Sr and Ca are wide enough to take in part of the neighbours' states, so their weight at the Fermi level can be too high.", "These states are calculated without spin–orbit coupling, which would split Au 5d."], "structure": {"cell": {"a": 4.507, "b": 4.332, "c": 11.534}, "sites": [["Sr", "2a", 0, 0, 0], ["Ca", "2b", 0.5, 0, 0.2867], ["Au", "2b", 0.5, 0, 0.5891], ["Ga", "2a", 0, 0, 0.7139]], "relaxed_in": "r²SCAN", "starting_structure": "a calculated one from the Alexandria database"}, "values": {"filled_shells": {"Au 5d": {"electrons_per_atom": 9.8, "centre_eV": -4.88, "lower_mark_eV": -5.2, "upper_mark_eV": -4.3}, "Ga 4s": {"electrons_per_atom": 1.7, "centre_eV": -6.03, "lower_mark_eV": -7.6, "upper_mark_eV": -2.4}, "Ga 4p": {"electrons_per_atom": 3.0, "centre_eV": -1.73, "lower_mark_eV": -5.0, "upper_mark_eV": -0.3}}, "states_at_the_fermi_level_per_eV_per_atom": 0.81, "mean_states_per_eV_per_atom_in_ranges_from_the_fermi_level": {"−1.5 to 0 eV": 0.51, "−0.3 to 0 eV": 0.61, "0 to 0.3 eV": 0.91, "0 to 1.5 eV": 0.7}, "shares_at_the_fermi_level_percent": {"Ga 4p": 34, "Sr 4d": 23, "Ca 3d": 19, "Au 5d": 3, "Ga 4s": 1, "the rest": 20}, "states_at_the_fermi_level_per_eV_per_atom_of_its_element": {"Sr 4d": 0.76, "Ca 3d": 0.63, "Au 5d": 0.087, "Ga 4s": 0.028, "Ga 4p": 1.11}}, "ground_state": {"method": "r²SCAN", "program": "our DFT code", "energy_above_hull_meV_per_atom": 81, "magnetic_order": "none"}, "notes_on_the_results": {"notes": ["Within 1.5 eV of the Fermi level the density of states, per eV and atom and averaged over about 0.1 eV, is highest (0.94) at +0.10 eV. It stays above half of that from −0.78 to +0.93 eV. Within 1.5 eV of the Fermi level it is lowest (0.38) at −1.40 eV."]}, "run_times": {"this_property": ["Our DFT code, r²SCAN single point with density of states, 2 runs (4 atoms, 648 k-points, 3,840-point k-mesh for the density of states): 29 to 33 s each on 16 vCPUs (AMD EPYC).", "Of these, the runs added for the analysis of the shells (methods run: r²SCAN) used 7.7 vCPU-minutes.", "Of these, the runs added for the analysis of the Fermi level (methods run: r²SCAN) used 8.8 vCPU-minutes.", "A calculation may also rest on runs that weren't added for it."]}}